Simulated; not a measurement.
{"formula": "TiNbSnN", "space_group": "P-6m2", "property": "Mössbauer parameters", "of": {"nucleus": "119Sn"}, "method": {"name": "r²SCAN", "program": "dft", "known_error": "In our tests its isomer shifts missed 27 measured ones by 0.12 mm/s on average, and its splittings were typically a quarter off, and too large for tin(II)."}, "notes": ["The parameters are for atoms at rest. Velocities are for the γ ray of 23.87 keV. The splitting has the sign of eQVzz, for the excited level's tabulated quadrupole moment Q of −132 mb (Stone, IAEA, INDC(NDS)-0833, 2021). A site's number counts its element's sites in the structure's order.", "The isomer shift is against CaSnO₃ or SnO₂, from the density at the nucleus by a straight line that is fitted to the measured shifts of 27 sites. How well it ranks similar crystals hasn't been tested.", "Spin–orbit coupling is left out, which can move the gradients at and beside Sn. In our tests it moved some heavy elements' by next to nothing, and Bi's in Bi₂Se₃ by over half."], "structure": {"cell": {"a": 3.188, "c": 13.621}, "sites": [["Ti", "2g", 0, 0, 0.3305], ["Nb", "2h", "1/3", "2/3", 0.1705], ["Sn", "1a", 0, 0, 0], ["Sn", "1d", "1/3", "2/3", 0.5], ["N", "2i", "2/3", "1/3", 0.2598]], "relaxed_in": "r²SCAN", "starting_structure": "a calculated one from the Open Quantum Materials Database"}, "values": {"sites": {"Sn1": {"isomer_shift_mm_per_s": 1.92, "quadrupole_splitting_mm_per_s": 2.17, "Vzz_1e21_V_per_m2": -26.2, "asymmetry": 0, "Vzz_axis": "along c"}, "Sn2": {"isomer_shift_mm_per_s": 2.03, "quadrupole_splitting_mm_per_s": 2.26, "Vzz_1e21_V_per_m2": -27.2, "asymmetry": 0, "Vzz_axis": "along c"}}, "mean_isomer_shift_mm_per_s": 1.98}, "ground_state": {"method": "r²SCAN", "program": "dft", "energy_above_hull_meV_per_atom": 132, "magnetic_order": "none"}, "notes_on_the_results": {"notes": ["By Löwdin's projections, Sn1's valence shell holds 1.33 s and 2.76 p electrons, of which the p orbital along the axis of Vzz holds 1.15 electrons, and the two across it 0.81 each on average; Sn2's valence shell holds 1.46 s and 2.95 p electrons, of which the p orbital along the axis of Vzz holds 1.25 electrons, and the two across it 0.85 each on average. These counts move charge from anions to cations, so they compare only between sites with like neighbours, and to about 0.03 electron. In our tests such counts followed large changes of a gradient, but not always those of about 10%. In a few test crystals an s electron was worth about +3.6 mm/s of shift, and a p electron −0.4."]}, "run_times": {"this_property": ["r²SCAN single point with electric field gradients (8 atoms, 4,056 k-points): 10 s on 16 vCPUs (AMD EPYC).", "r²SCAN single point with electric field gradients (8 atoms, 2,000 k-points): 49 s on 4 vCPUs (Intel Xeon).", "r²SCAN single point (8 atoms, 1,024 k-points): 28 s on 4 vCPUs (Intel Xeon).", "Together these used 7.8 vCPU-minutes."]}}